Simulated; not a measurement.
{"formula": "TaFeCoZn", "space_group": "F-43m", "property": "plasma frequency and Fermi velocity", "method": {"name": "r²SCAN", "program": "The DFT code and BoltzTraP2 26.3.1", "known_error": "In our tests on 28 metals, its plasma frequencies missed the measured ones by 13% in the median and were mostly too high, most of all in the magnets Fe and FeSn, at 1.7 and 2.6 times the measured."}, "notes": ["BoltzTraP2 interpolated the bands from 468 irreducible k-points. The sums over the Fermi surface are at 300 K, without spin–orbit coupling, averaged over magnetic domains. The plasma frequency is Drude's, unscreened. All electrons are taken to have one mean free path λ, which isn't calculated. Correlations that make electrons heavier are left out.", "These are the figures of the magnetic order that is given, and can change much with that order.", "The remaining notes are on the crystal's structure and ground state.", "r²SCAN puts the magnetic metals Cr, Fe and Co too low in energy beside many of their compounds, so one that has been made can seem unstable, most of all where that element is among its competing phases.", "r²SCAN can give a metal moments that are too large, or that the real one lacks, and can choose the wrong order."], "caution": "The crystal's structure or ground state is in some doubt; see the notes after the results.", "structure": {"cell": {"a": 5.935}, "sites": [["Ta", "4a", 0, 0, 0], ["Fe", "4c", 0.25, 0.25, 0.25], ["Co", "4d", 0.75, 0.75, 0.75], ["Zn", "4b", 0.5, 0.5, 0.5]], "relaxed_in": "r²SCAN", "starting_structure": "a calculated one from the Open Quantum Materials Database"}, "values": {"plasma_frequency_eV": 2.53, "rms_fermi_velocity_1e5_m_per_s": 2.72, "resistivity_times_mean_free_path_1e-16_ohm_m2": 22.9}, "ground_state": {"method": "r²SCAN", "program": "dft", "energy_above_hull_meV_per_atom": 102, "magnetic_order": "antiferromagnetic"}, "notes_on_the_results": {"notes": ["On their own k-mesh, these sums have 0.43 states per eV and atom at the Fermi level.", "The remaining notes are on the crystal's structure and ground state.", "In its magnetic order, a distortion strains the crystal by up to 2.0%, which is averaged out in the structure that is given."]}, "run_times": {"this_property": ["r²SCAN single point with band energies, 5 runs (8 atoms, 864 k-points, spin-polarised): from 17 s (bands at 84 k-points) to 40 s (bands at 320 k-points) on 16 vCPUs (AMD EPYC), summing to 2.3 min.", "BoltzTraP2, band interpolation and Boltzmann transport, 3 runs (8 atoms, 12 bands): from 5 s (84 irreducible k-points) to 7 s (468 irreducible k-points) on 4 vCPUs (AMD EPYC), summing to 17 s.", "Together these used 38 vCPU-minutes."]}}